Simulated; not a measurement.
{"film": "amorphous SiO₂ of low density", "guest": "Sr", "method": "Plane-wave PAW DFT in our DFT code, at Γ, in fixed periodic cells with one added atom of the guest. Many starts were proposed by a learned potential, and r²SCAN found every structure here, with a cutoff of 330 eV, coarse grids and a held total spin. Energies are single points at those structures, with a free spin and the program's search for lower electronic states, in r²SCAN, r²SCAN+rVV10 and PBEsol at 570 eV, and in HSE06 and DD-PBE0 at 510 eV. (The cutoffs are smooth, and the program's warnings quote their upper ends, 10% higher.) Another method may prefer another site, spin or path than r²SCAN's. DD-PBE0 is PBE0 with 1/ε∞ of exact exchange, here 0.51. A full shell with a wide gap was tested for a magnetic state only in r²SCAN. There is no spin–orbit coupling, and no thermal or zero-point term. A cell's highest filled and lowest empty Kohn–Sham levels are given where they lie at the guest, shifted for its images, which can put them outside the gap.", "cells": "The film is modelled by 5 periodic cells, with no surface, which were chosen from 12 for a low energy and a wide gap. Each was built from chosen groups, with no dangling bond, by Wooten, Winer and Weaire's bond switching on our own rough springs, at a chosen 1.8 g/cm³, so its chemistry is assumed, and a deposited film has more defects. The learned potential PET-MAD-S 1.6 then relaxed each, with or without a brief anneal, and kept whichever of 60 or more local disturbances lowered it, and r²SCAN+rVV10 relaxed it to zero stress. This record uses 2 of them.", "check_against_measurements": "We found no measured energy of solution or charge level to check these against. Ten ions' bonds in silica, two silicate glasses and As₂Se₃ were a mean of 3.7% from those in X-ray absorption, and mostly too long, which missed our mark of 3%. The measured ions have compensating charges nearby, which these lack, and six are in a glass of another composition.", "known_errors": "Cells scatter by a median 0.14 eV, and in 10 trials another seed's first search moved the stablest energy by a mean of 0.15 eV (each about 6% of a typical one), and at worst by 0.65 eV. In cells four times as large, 9 energies at charge +1 moved by a mean of 0.02 eV (about 1%), 16 at +2 by 0.10 eV (2%), and 10 at higher charges by 0.25 eV (5%), and at worst by 0.53 eV. About a tenth of charged sites have a potential that is centred away from the guest, and can be further off. VASP's r²SCAN, at the same structures, differed from 21 energies of solution by a mean of 0.04 eV (1.5%). A search twice as hard found a site over 0.1 eV lower for 16 of 81 charges, and ended that much higher for 3. Real films have rarer and deeper sites, and other defects, than a few small cells do, and their density may differ.", "film_alone": {"atoms_in_a_cell": {"Si": 36, "O": 72}, "density_g_per_cm3": 1.97, "r²SCAN_permittivity_at_Γ_as_a_median_of_three_cells": {"static": 3.31, "optical": 1.98}, "gap_at_Γ_eV": {"r²SCAN": 6.48, "r²SCAN+rVV10": 6.36, "PBEsol": 5.73, "HSE06": 7.53, "DD-PBE0": 10.99}}, "definitions": "An energy of solution is that of moving one atom from its own crystal (fcc Sr, relaxed in each semilocal method on a dense mesh), or from the vacuum, to the lowest site found in a cell. Any electrons go to or from the middle of that method's gap. A real contact sets another Fermi level, and each eV higher adds the charge × 1 eV, so a negative energy needn't mean that the metal dissolves. A charge is the whole cell's, and needn't be the guest's oxidation state. Its images are corrected by Kumagai and Oba's scheme. Charges from 0 to +2 were tried. A learned potential relaxed over 100 starts in a cell, in its voids and its bonds, and at each charge r²SCAN relaxed the lowest few and some others. The guest replaces no atom, so a slow reaction with the film could end lower. A charge has values only if r²SCAN leaves no loose electron, hole or spin in the film in at least half of the cells, though the film's own bonds may take up or give a pair of electrons. A level under 0 or over the gap lies in a band. Two of the film's atoms count as bonded up to 0.33 Å over their covalent radii's sum, unless both are Si, Ge, B or P and they share two or more N, O or C neighbours. A bond is listed as broken or made only if their distance also changes by over 0.5 Å, and a metal's contacts with metals, Si or Ge aren't listed.", "stablest_charge_at_mid-gap": {"r²SCAN": "+2", "r²SCAN+rVV10": "+2", "PBEsol": "+2", "HSE06": "+2", "DD-PBE0": "+2"}, "its_mean_energy_of_solution_eV": {"from_its_crystal": {"r²SCAN": -1.91, "r²SCAN+rVV10": -2.15, "PBEsol": -1.73}, "from_the_free_atom": {"r²SCAN": -3.73, "r²SCAN+rVV10": -4.12, "PBEsol": -3.54, "HSE06": -3.89, "DD-PBE0": -4.96}}, "mean_charge_levels_over_the_valence_edge_eV": {"r²SCAN": {"+2/0": 3.77}, "r²SCAN+rVV10": {"+2/0": 3.77}, "PBEsol": {"+2/0": 3.32}, "HSE06": {"+2/0": 4.65}, "DD-PBE0": {"+2/0": 7.02}}, "methods_agree_on": {"the_stablest_charge": true, "the_sign_from_its_crystal": true, "the_sign_from_the_free_atom": true}, "by_charge": {"0": {"mean_from_its_crystal_eV": {"r²SCAN": -0.83, "r²SCAN+rVV10": -0.97, "PBEsol": -0.81}, "mean_from_the_free_atom_eV": {"r²SCAN": -2.66, "r²SCAN+rVV10": -2.94, "PBEsol": -2.63, "HSE06": -2.12, "DD-PBE0": -1.9}, "r²SCAN_lowest_sites": {"cell 1": {"from_its_crystal_eV": -0.98, "film's_bonds_changed": {"broken": {"Si–O": 3}, "made": {"Si–O": 1}}, "neighbours_Å": "O 2.20, O 2.35, O 2.60, O 2.62, O 2.78", "cell's_moment_μB": 0, "atoms_within_3.6_Å_of_the_guest_xyz": "O -0.39 1.65 -1.40; O 1.31 -0.93 -1.71; O 1.91 -1.64 0.64; O -1.83 -1.04 1.56; O -1.90 -1.88 -0.77; Si 2.22 -1.97 -0.97; Si -1.92 -2.46 0.74; Si 0.71 2.21 -2.38; O 0.88 -1.71 2.97; O -0.62 -3.35 0.99"}, "cell 2": {"from_its_crystal_eV": -0.68, "film's_bonds_changed": {"broken": {"Si–O": 1}}, "neighbours_Å": "O 2.24, O 2.45, O 2.61, O 2.62, O 2.69, O 2.85, O 3.20", "guest's_Bader_charge_e": 1.68, "cell's_moment_μB": 0, "highest_filled_level": {"over_the_film's_valence_edge_eV": 3.25, "share_on_the_guest": 0.01}, "atoms_within_3.6_Å_of_the_guest_xyz": "O -1.72 -0.93 1.10; O 1.61 0.53 1.77; O -0.31 2.26 1.27; O -0.46 1.63 -1.99; O -1.61 -1.37 -1.66; O 0.40 -2.70 -0.83; O 1.53 0.16 -2.80; Si 0.73 1.84 2.66; Si -1.14 -2.90 -1.31; O -2.31 2.46 -0.32; O -0.31 0.69 3.32; Si 2.41 -0.73 2.40; Si -2.04 2.13 -1.88; O 1.56 -2.10 2.32; Si 0.67 1.49 -3.18; O 3.42 -0.14 -1.10"}}}, "+1": {"mean_from_its_crystal_eV": {"r²SCAN": -0.93, "r²SCAN+rVV10": -1.17, "PBEsol": -0.67}, "mean_from_the_free_atom_eV": {"r²SCAN": -2.76, "r²SCAN+rVV10": -3.15, "PBEsol": -2.49, "HSE06": -2.45, "DD-PBE0": -2.91}, "r²SCAN_lowest_sites": {"cell 1": {"from_its_crystal_eV": -0.93, "charge_correction_in_that_eV": 0.51, "film's_bonds_changed": "none", "neighbours_Å": "O 2.66, O 2.75, O 2.76, O 2.77, O 2.87", "guest's_Bader_charge_e": 1.16, "cell's_moment_μB": 1.0, "guest's_Hirshfeld_moment_μB": 0.61, "highest_filled_level": {"over_the_film's_valence_edge_eV": 4.36, "share_on_the_guest": 0.52}, "atoms_within_3.6_Å_of_the_guest_xyz": "O -2.40 0.81 -0.80; O 1.54 -0.14 2.27; O 1.59 -1.41 -1.76; O -1.71 1.66 1.41; O 1.91 -2.04 0.67; Si -3.09 1.47 0.54; Si 2.66 -1.27 1.89; Si 2.51 -2.37 -0.82"}, "cell 2": {"from_its_crystal_eV": -0.93, "charge_correction_in_that_eV": 0.47, "film's_bonds_changed": {"broken": {"Si–O": 1}}, "neighbours_Å": "O 2.18, O 2.61, O 2.70, O 2.75, O 2.81, O 2.89", "guest's_Bader_charge_e": 1.69, "cell's_moment_μB": 1.0, "guest's_Hirshfeld_moment_μB": 0.01, "atoms_within_3.6_Å_of_the_guest_xyz": "O 0.57 -0.57 -2.03; O 1.17 2.03 1.14; O 1.27 -2.26 0.75; O 2.70 0.18 0.52; O -1.20 -2.26 1.17; O -1.79 2.27 0.12; Si 0.20 -2.55 1.94; O 0.36 -1.36 3.04; Si 2.77 1.65 1.19; O -2.96 0.84 -1.58; O -2.59 -0.37 2.27; O -3.24 -1.31 -0.10; Si -2.71 -1.73 1.37"}}}, "+2": {"mean_from_its_crystal_eV": {"r²SCAN": -1.91, "r²SCAN+rVV10": -2.15, "PBEsol": -1.73}, "mean_from_the_free_atom_eV": {"r²SCAN": -3.73, "r²SCAN+rVV10": -4.12, "PBEsol": -3.54, "HSE06": -3.89, "DD-PBE0": -4.96}, "r²SCAN_lowest_sites": {"cell 1": {"from_its_crystal_eV": -1.73, "charge_correction_in_that_eV": 1.96, "film's_bonds_changed": "none", "neighbours_Å": "O 2.53, O 2.60, O 2.63, O 2.64, O 2.69", "guest's_Bader_charge_e": 1.78, "cell's_moment_μB": 0, "lowest_empty_level": {"over_the_film's_valence_edge_eV": 4.02, "share_on_the_guest": 0.33}, "atoms_within_3.6_Å_of_the_guest_xyz": "O 1.45 -1.26 -1.65; O 1.83 -1.66 0.80; O -1.72 -1.05 1.70; O 1.32 1.14 -1.99; O -1.81 -1.89 -0.61; Si -1.86 -2.49 0.91; Si 2.30 -2.24 -0.66; Si 2.04 -0.16 -2.70"}, "cell 2": {"from_its_crystal_eV": -2.08, "charge_correction_in_that_eV": 1.79, "film's_bonds_changed": "none", "neighbours_Å": "O 2.58, O 2.60, O 2.62, O 2.64, O 2.65, O 2.87, O 3.02, O 3.03", "guest's_Bader_charge_e": 1.73, "cell's_moment_μB": 0, "atoms_within_3.6_Å_of_the_guest_xyz": "O 2.58 0.16 0.06; O -1.50 2.12 -0.04; O 1.34 1.98 1.05; O 1.45 -0.75 -2.07; O -0.82 -2.36 0.88; O -2.09 -0.40 1.92; O -2.51 0.48 -1.61; O 1.66 -2.45 0.65; Si -2.33 -1.88 1.25; Si 2.94 -0.55 -1.34; Si 0.52 -2.72 1.76; O 0.58 -1.57 2.90; Si -2.16 2.07 -1.56; Si 2.92 1.50 0.92; O -3.11 -1.61 -0.15"}}}}, "notes_on_the_results": {"doubts": ["At charge +1 in cell 2, in r²SCAN, r²SCAN+rVV10, PBEsol, HSE06 and DD-PBE0, much of the spin lies in the film, away from the guest."]}, "run_times": ["the guest's starting places, by geometry alone, 2 runs: 10 to 11 s each on 4 vCPUs (AMD EPYC 9755).", "relaxations with a learned potential, and not DFT, 12 runs (109 atoms): 4 to 27 s each on one shared H100.", "relaxations at each charge, in r²SCAN at the searches' cutoff, in our DFT code, 2 runs (109 atoms): 40 to 48 s each on one H100.", "single points in r²SCAN, then r²SCAN+rVV10, then PBEsol, with the search for lower states, in our DFT code, 8 runs (108 to 109 atoms): 68 to 274 s each on 8 vCPUs (AMD EPYC, AMD EPYC 9755, Intel Xeon).", "single points in HSE06, then DD-PBE0, with the search for lower states, in our DFT code, 2 runs (108 atoms): 13 to 14 s each on one H200.", "single points in HSE06, then DD-PBE0, with the search for lower states, in our DFT code, 6 runs (109 atoms): 14 to 26 s each on one H100.", "relaxations of the film with the guest taken out, in r²SCAN at the searches' cutoff, in our DFT code, 2 runs (108 atoms): 264 to 339 s each on 4 vCPUs (AMD EPYC 9755).", "single points in r²SCAN, with the search for lower states, in our DFT code (108 atoms): 64 s on 8 vCPUs (AMD EPYC 9755).", "the free atom in r²SCAN, in our DFT code (1 atoms): 42 s on 8 vCPUs (AMD EPYC).", "the free atom in r²SCAN+rVV10, in our DFT code (1 atoms): 44 s on 8 vCPUs (AMD EPYC).", "the free atom in PBEsol, in our DFT code (1 atoms): 8 s on 8 vCPUs (AMD EPYC).", "the free atom in HSE06, in our DFT code (1 atoms): 36 s on 8 vCPUs (AMD EPYC).", "the free atom in DD-PBE0, in our DFT code (1 atoms): 109 s on 8 vCPUs (AMD EPYC 9755).", "the guest's own crystal, relaxed in r²SCAN, in our DFT code (1 atoms): 41 s on 8 vCPUs (AMD EPYC).", "the guest's own crystal, relaxed in r²SCAN+rVV10, in our DFT code (1 atoms): 44 s on 8 vCPUs (AMD EPYC).", "the guest's own crystal, relaxed in PBEsol, in our DFT code (1 atoms): 12 s on 8 vCPUs (AMD EPYC)."]}